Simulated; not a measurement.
{"defect": "a dangling bond on Si, backed by three Si", "passivant": "NH₂", "place": "0.9 Å into the Si from interface 1, the upper (001) face of Si under Al₂O₃", "stack": "Al₂O₃ on Si(001)", "series": ["one dangling bond's passivants (at H108, a dangling bond on Si, backed by three Si) in a stack of Al₂O₃ on Si(001), by the passivant", "NH₂ on the dangling bonds in a stack of Al₂O₃ on Si(001)"], "model": "The clean cell has 255 atoms and is 10.9 × 10.9 Å in the plane. It repeats 17 Å of Si and 15 Å of amorphous Al₂O₃, with no vacuum. The cell is a periodic stack of 17 Å of Si(001), at its own r²SCAN lattice in the plane, and 15 Å of amorphous Al₂O₃, of about 3.2 g/cm³. The channel's two faces have 24 Si–O and 4 Si–H bonds, and 2 Si–Si between their own atoms. The film has just enough oxygen to close every shell. The learned potentials NEP89 and PET-MAD melted the film and cooled it over about 110 ps, with restraints that kept the faces' chosen bonds, the layers and a small dipole, and kept it from crystallising. It was chosen from several such quenches for a clean gap and a weak field in the channel, in r²SCAN. r²SCAN made and undid 12 defects in it, to let it settle, and relaxed its atoms and its period. A real interface has many local structures, and this is only one model. The disorder of so small a cell leaves a built-in field of about 0.7 V/nm in the film, in HSE06, which shifts its levels with depth.", "method": "Plane-wave PAW DFT in our DFT code, with waves that fade out about a cutoff of 510 eV and end at 561, the one k-point (¼, ¼, ¼) and 0.01 eV of Gaussian smearing. The meta-GGA r²SCAN and the screened hybrid HSE06 each relaxed all the atoms, at a fixed lattice. The learned potential PET-MAD, which knows no charge, relaxed 12 starts of the bare defect and 64 with the passivant, and proposed their forms. Rough neutral single points, and then the relaxed states' orbitals, suggested which charges could be stable with the Fermi level between about -1.6 and 2.7 eV on HSE06's scale below. No charge past ±4 was tried, nor past ±2 in a cell that differs from the clean one only by an O atom or an added H. r²SCAN relaxed the likeliest forms, and any that were built by rule, with the charge +1, 0 or −1 when bare and 0 with the passivant. In each charge that the passivated one held, it also relaxed any new form among the lowest two that another learned potential found from those forms and 32 or more distortions. For the passivated defect that search had two rounds, whose starts and forms are counted together, repeats included. The second had more and other distortions, and handed up to twice as many forms to r²SCAN. HSE06 relaxed the lowest of them, and further starts. Each charge's lowest state was then solved again with a free spin and a search for lower electronic states. A charge counts only if it stays at the defect, and its periodic images are removed by this study's own solution of Komsa and Pasquarello's model for layered dielectrics. The single points are only of the charges that HSE06 holds. So small a cell can't show a shallow level. A layer's band edges are calculated apart, in the same functional on a k-mesh, and lined up by the potential at its inner atoms. They are the bulk material's, and lack a thin layer's confinement, though a monolayer's are those of the lone sheet. A crystal's have r²SCAN's shift from spin–orbit coupling, which nothing else has, and a glass's lie in the tails of its bands. No energy has vibrations or temperature.", "known_errors": "Against 10 measured activation energies of H₂'s reaction with dangling bonds and of the H's loss, with zero-point terms, HSE06 was 0.35 eV off on average (16% of their size). That missed our marks, but beat predicting no change between like cases. The others' mean misses were: HISS 0.36 eV (17%), r²SCAN 0.39 eV (18%). At the Si and Ge of a channel, its barriers counted from H₂ in the gas were on average 0.33 eV too low (21%), and its energies to free an H atom 0.48 eV too high (18%). Some of the measured barriers count from H₂ dissolved in the oxide, which could move that first error by 0.1 eV (6%) either way. Those are all in Si, SiGe, SiC or SiO₂, and no other material's, passivant's or step's energy was checked. r²SCAN's anharmonic X–H stretches were on average 2.6% from 12 measured ones, some of them on free surfaces. That failed our check, as it did no better between like cases than predicting no change. Against 10 measured levels of dangling bonds at Si and SiC under SiO₂, HSE06 was 0.58 eV off on average (28% of the gap). That failed our check, as it did no better between like cases than predicting no change. On Si its +1/0 levels were on average 0.31 eV too low (28%), and its 0/−1 levels 0.13 eV too high (12%). On SiC those of a C adatom over a second-layer C, which may not be the measured centre, were 2.01 eV too high (62%). Against 46 measured levels of main-group defects in bulk crystals, placed in the middle of such stacks' channels, HSE06 gave a value for 43, and was 0.13 eV off on average (7% of the gap). That missed our marks, but beat predicting no change between like cases. Against 24 measured levels of transition metals placed likewise, HSE06 was 0.18 eV off on average (13% of the gap). That passed our check. Against 9 measured levels in insulators, which are less surely assigned, HSE06 gave a value for 7, and was 0.54 eV off on average (8% of the insulator's calculated gap), mostly too low. That missed our marks, but beat predicting no change between like cases. Against 36 measured valence offsets at insulators, HSE06 was 0.73 eV off on average (36% of their size), mostly too low. That missed our marks, but beat predicting no change between like cases. HSE06's isotropic hyperfine couplings were a median of 22% from 9 measured ones. That missed our marks, but beat predicting no change between like cases. This stack's HSE06 barrier for holes from Si into amorphous Al₂O₃, as a mean over its interfaces, is 0.44 eV (14%) under the median of 4 laboratories' measurements, which span 0.8 eV. This stack's HSE06 barrier for electrons from the valence edge of Si into amorphous Al₂O₃, as a mean over its interfaces, is 0.74 eV (22%) under the median of 2 laboratories' measurements. A 4×4 k-mesh moved r²SCAN's formation energies of seven defects by up to 0.03 eV (about 1%) in a stack on Si that is 12 Å wide, and a Si vacancy's by 0.18 eV (about 5%) in one of 11 Å. The search for forms had one round unless the method says two, and it can miss a lower one, above all in a glass. After one round, a harder search put some charge over 0.1 eV lower in r²SCAN in 18 of 70 random defects, by 0.55 eV on average (19% of those formation energies) and up to 1.3. After two, a third round did so in 8 of 50 others, by 0.47 eV on average (23% of those formation energies) and up to 1.0. A state with fewer than two unpaired electrons had our DFT code's light search for lower electronic states, and its standard one lowered none of 180 such states. In 139 defects, VASP's r²SCAN levels on the same structures differed by 0.02 eV on average (0.8% of the first layer's HSE06 gap). In 73 cases drawn at random, a wider search from another seed found a passivated form over 0.1 eV lower in r²SCAN for 21, by up to 3.44 eV (74% of its binding energy). In 69 cases, VASP's r²SCAN binding energy on the same structures differed by 0.03 eV on average (0.5%).", "notes": ["The stack was built round an H atom at this site, so a larger passivant may have less room than one that was there as the insulator grew.", "In each charge the search preferred forms in which the passivant stays as a cap on that atom. One with other bonds can be lower.", "In HSE06 the passivant isn't only a cap, as it also bonds to other atoms: in charge 0, Al127. Such a charge's energies aren't those of one bond.", "With the passivant: No other charge was run, as no form had an orbital at the defect that could take one in that range. This cell can't show a shallow level.", "With the passivant: The defect may have further levels in its own layer's wider gap, since a charge whose orbital lies in the bands of Si can't be kept on it here.", "With the passivant: In charge 0 it lies 0.3 Å into the amorphous Al₂O₃ from interface 1, the upper (001) face of Si under Al₂O₃."], "conventions": "Edges, levels and orbitals count from each functional's own valence edge of Si, where that layer comes nearest to the bare defect. A built-in field makes that edge vary with depth, which moves any energy that changes the charge. A binding energy is what it takes to remove the passivant, and a reaction energy is negative where passivation gives energy off. An energy at an edge or at mid-gap has the Fermi level there in Si, and each defect in its lowest held charge. Atoms keep their numbers in the clean stack, added ones follow those, and z runs across the layers. Each near atom is at its periodic image nearest the defect, so a bond may cross the cell's edge. An IAO charge is an atom's charge in our DFT code's intrinsic atomic orbitals.", "band_edges_eV": {"HSE06": {"Si": {"valence": 0.0, "conduction": 1.13}, "amorphous Al₂O₃": {"valence": -2.19, "conduction": 3.25}}, "HISS": {"Si": {"valence": 0.0, "conduction": 1.41}, "amorphous Al₂O₃": {"valence": -2.62, "conduction": 3.89}}, "TASK": {"Si": {"valence": 0.0, "conduction": 1.0}, "amorphous Al₂O₃": {"valence": -1.85, "conduction": 4.27}}, "r²SCAN": {"Si": {"valence": 0.0, "conduction": 0.76}, "amorphous Al₂O₃": {"valence": -1.59, "conduction": 2.78}}, "G₀W₀ from HSE06, in the bulk crystal, on HSE06's scale, with no like correction to the defect's levels": {"known_error": "G₀W₀'s edges aren't shown to be better than the hybrids'. It has no vertex terms or vibrations, its gap of Si is 1.41 eV, or 26% over the 1.12 measured at room temperature, and a start from r²SCAN made seven crystals' gaps 6 to 15% narrower.", "Si": {"valence": -0.55, "conduction": 0.86}}}, "binding_energy_eV": {"against a free NH₂ radical": {"with both in charge 0": {"HSE06": 3.69, "HISS": 3.8, "r²SCAN": 3.69}, "at the valence edge": {"HSE06": 3.64, "HISS": 3.62, "r²SCAN": 3.69}, "at mid-gap": {"HSE06": 3.69, "HISS": 3.8, "r²SCAN": 3.69}, "at the conduction edge": {"HSE06": 3.16, "HISS": 3.26, "r²SCAN": 3.31}}}, "reaction_energy_at_mid-gap_eV": {"exchanging atoms with N₂ molecules and H₂ molecules": {"HSE06": -2.21, "HISS": -2.45, "r²SCAN": -2.2}, "from NH₃, giving off 1/2 H₂": {"HSE06": -1.1, "HISS": -1.22, "r²SCAN": -1.21}}, "effect on the gap of Si": {"bare, it has a deep level in the gap; with the passivant, it is neutral across the gap": ["HSE06", "HISS", "r²SCAN"]}, "lowest_held_charges_as_the_Fermi_level_rises_through_that_gap": {"bare": {"HSE06": ["+1", "0", "−1"], "HISS": ["+1", "0", "−1"], "TASK": ["0", "−1"], "r²SCAN": ["0", "−1"]}, "passivated": {"HSE06": ["0"], "HISS": ["0"], "r²SCAN": ["0"]}}, "charge_transition_levels_eV": {"bare": {"+1/0": {"HSE06": 0.05, "HISS": 0.17, "TASK": -0.16, "r²SCAN": -0.2}, "0/−1": {"HSE06": 0.59, "HISS": 0.87, "TASK": 0.46, "r²SCAN": 0.38}}, "passivated": "No deep level was found."}, "agreement_of_the_functionals": {"spread_of_the_binding_energy_at_mid-gap": "0.11 eV, or 3% of HSE06's binding energy", "all_give_the_reaction_with_the_elements_one_sign": true, "all_give_one_effect_on_the_gap": true}, "bare_at_mid-gap_in_HSE06": [{"charge": "0", "net_spin_moment_mu_B": 1, "atoms": [{"atom": "Si97", "bonds_angstrom": {"Si91": 2.3, "Si94": 2.311, "Si98": 2.374}, "bond_angles_degrees": [106.4, 109.3, 120.7], "iao_charge": -0.02, "iao_charge_in_the_clean_stack": 0.07}], "largest_move_of_a_host_atom_angstrom": {"within 5 Å": 0.16, "beyond": 0.05}, "hirshfeld_spins": {"Si97": 0.46}, "hyperfine_couplings_MHz": [{"atom": "Si97", "isotope": "Si-29", "isotropic": -177.2, "principal_values": [-306.4, -113.3, -111.9]}, {"atom": "O216", "isotope": "O-17", "isotropic": -36.9, "principal_values": [-51.9, -29.6, -29.2]}, {"atom": "Si98", "isotope": "Si-29", "isotropic": -29.4, "principal_values": [-39.1, -25.6, -23.6]}, {"atom": "Al127", "isotope": "Al-27", "isotropic": 11.4, "principal_values": [9.0, 9.0, 16.2]}], "localised_orbitals": [{"eV": -0.29, "spin": "up", "filling": 1.0, "share_on_the_near_atoms": 0.63, "largest_shares": {"Si97": 0.28}}, {"eV": 1.05, "spin": "down", "filling": 0.0, "share_on_the_near_atoms": 0.71, "largest_shares": {"Si97": 0.32, "Si98": 0.06}}], "included_correction_for_periodic_images_eV": 0.0}], "passivated_in_HSE06": [{"charge": "0", "net_spin_moment_mu_B": 0, "atoms": [{"atom": "N256", "bonds_angstrom": {"H257": 1.012, "H258": 1.022, "Si97": 1.785, "Al127": 1.986}, "bond_angles_degrees": [105.7, 106.6, 106.6, 109.4, 112.7, 115.3], "iao_charge": -0.81}, {"atom": "H257", "bonds_angstrom": {"N256": 1.012}, "iao_charge": 0.32}, {"atom": "H258", "bonds_angstrom": {"N256": 1.022}, "iao_charge": 0.32}, {"atom": "Si97", "bonds_angstrom": {"N256": 1.785, "Si94": 2.308, "Si91": 2.312, "Si98": 2.386}, "bond_angles_degrees": [102.3, 105.5, 106.0, 107.7, 107.9, 125.2], "iao_charge": 0.36, "iao_charge_in_the_clean_stack": 0.07}], "new_bonds_angstrom": {"Si97–N256": 1.79, "Al127–N256": 1.99, "Al137–O216": 2.03, "N256–H257": 1.01, "N256–H258": 1.02}, "largest_move_of_a_host_atom_angstrom": {"within 5 Å": 0.48, "beyond": 0.14}, "included_correction_for_periodic_images_eV": 0.0, "near_atoms_angstrom": {"N256": [0.15, 0.05, 0.32], "H257": [0.13, -0.96, 0.38], "H258": [-0.75, 0.38, 0.67], "Si97": [0.47, 0.53, -1.37], "Al127": [1.52, 0.63, 1.64], "O216": [1.85, -1.16, 1.84], "O205": [0.36, 1.94, 2.18], "O245": [-2.11, 0.55, 1.99], "Si94": [-1.41, 1.61, -2.15], "Si91": [1.47, -1.3, -2.36], "O109": [2.06, 2.23, 0.55], "O115": [-2.33, -2.16, 0.74], "Si98": [2.14, 2.22, -1.1], "O139": [-0.65, -1.31, 3.13], "Al249": [-2.25, -1.36, 2.34], "Al169": [-1.09, 1.56, 3.06], "Al214": [0.86, -2.3, 2.84], "Si102": [-2.95, 2.67, -0.58], "O107": [-3.91, 1.31, -0.13], "O105": [1.55, -3.91, -0.5], "Al202": [-3.87, 0.83, 1.78], "Si81": [-0.05, 2.89, -3.59], "Si82": [2.89, 0.06, -3.61]}}], "hydrogen's_vibrations_in_r²SCAN": {"charge": "0", "stretches_with_only_that_bond's_atoms_moving_per_cm": [{"bond": "N256–H258", "length_angstrom": 1.024, "with_H": {"harmonic": 3321, "anharmonic_fundamental": 3117}, "with_D": {"harmonic": 2426, "anharmonic_fundamental": 2318}}]}, "run_times": ["r²SCAN relaxation in our DFT code, 6 runs (254 to 255 atoms): 63 to 493 s each on 16 vCPUs (AMD EPYC, Intel Xeon).", "search of the defect's forms with the learned potential PET-MAD, 3 runs (254 to 257 atoms): 288 to 471 s each on 16 vCPUs (AMD EPYC, Intel Xeon).", "r²SCAN single point with a search for lower states in our DFT code, 4 runs (254 to 255 atoms): 123 to 473 s each on 16 vCPUs (AMD EPYC, Intel Xeon).", "r²SCAN rough single points on the proposed forms in our DFT code, 3 runs (254 to 257 atoms): 35 to 124 s each on 16 vCPUs (AMD EPYC, Intel Xeon).", "HSE06 relaxation in our DFT code (255 atoms): 289 s on 16 vCPUs (AMD EPYC).", "HSE06 single point with a search for lower states in our DFT code (255 atoms): 433 s on 32 vCPUs (AMD EPYC).", "HSE06 relaxation in our DFT code, 3 runs (254 atoms): 13 to 22 s each on one H200.", "HSE06 single point with a search for lower states in our DFT code, 3 runs (254 atoms): 31 to 35 s each on one H200.", "HISS single point with a search for lower states in our DFT code, 3 runs (254 atoms): 47 to 60 s each on one H200.", "HISS single point with a search for lower states in our DFT code (255 atoms): 512 s on 32 vCPUs (AMD EPYC).", "TASK single point with a search for lower states in our DFT code, 4 runs (254 to 255 atoms): 87 to 494 s each on 16 vCPUs (AMD EPYC, Intel Xeon).", "r²SCAN relaxation in our DFT code, 6 runs (257 atoms): 11 to 14 s each on one H100.", "relaxations with a learned potential, and not DFT, 2 runs (257 atoms): 8 to 10 s each on one shared H100.", "r²SCAN single point with a search for lower states in our DFT code (257 atoms): 11 s on one H100.", "HSE06 relaxation in our DFT code (257 atoms): 16 s on one H100.", "HSE06 single point with a search for lower states in our DFT code (257 atoms): 33 s on one H100.", "HISS single point with a search for lower states in our DFT code (257 atoms): 49 s on one H100.", "r²SCAN displacements of hydrogen in our DFT code (257 atoms): 310 s on 16 vCPUs (AMD EPYC 9755)."]}